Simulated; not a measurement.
{"formula": "InGeSe", "space_group": "R-3m", "property": "point defect", "of": {"defect": "P on Se's site"}, "method": {"name": "r²SCAN+rVV10 supercell at one k-point, searched from several starting structures in PBEsol, corrected for its size, and set against HSE06's band edges", "program": "VASP 6.6.1, with our DFT code for the band edges and the permittivity, and pydefect 0.10.1 for the correction", "known_error": "Twenty-four acceptors' levels were 0.26 eV from measured ones on average, and mostly too deep; formation energies were 0.5 eV off for Schottky and Frenkel pairs, nearly all in halides, and a like calculation of neutral oxygen vacancies was 0.8 eV off."}, "notes": ["Charges from +1 to −1 were calculated, in a supercell of 48 atoms whose images lie 10.6 Å apart. There, at one mean-value k-point, away from Γ, VASP relaxed eight defect structures with PBEsol, and then, with r²SCAN+rVV10, the best at each charge that the defect held. A relaxation stops, often at its first step in the second functional, once it is predicted to gain under 4 meV more in the first or 8 meV in the second, and that gain is counted. One that runs out of steps may have up to 50 meV left. The size correction (after Kumagai and Oba) uses a static permittivity of 8.6 to 12.0 by axis, from our DFT code's perturbation theory with r²SCAN. That functional gives this crystal a direct gap of only 0.43 eV, so the permittivity is a rough one, from a coarse k-mesh that avoids the points of high symmetry.", "Only the nearest neighbours are listed, so longer bonds may be left out."], "caution": "Some of these results are doubtful; see the notes after them.", "values": {"host_band_gap_eV": 0.75, "stable_charges": [0, -1], "transition_levels": [{"charges": "0/-1", "above_valence_band_eV": 0.02, "below_conduction_band_eV": 0.72, "kind": "shallow acceptor"}], "formation_energy_with_fermi_level_at_valence_band_top_eV": {"0": 1.14, "-1": 1.16}, "formation_energy_with_fermi_level_in_mid_gap_eV": 0.79, "growth_for_these_energies": {"favours_the_defect": "most", "chemical_potentials_from_elements_at_0_K_eV": {"P": -0.13, "Se": -0.73}, "in_equilibrium_with": ["the phases into which the crystal would decompose, in its place", "solid InSe from the Materials Project", "solid InP from the Materials Project"]}}, "structure": {"cell": {"a": 4.016, "c": 35.146}, "sites": [["In", "6c", 0, 0, 0.2529], ["Ge", "6c", 0, 0, 0.1784], ["Se", "6c", 0, 0, 0.3779]], "relaxed_in": "r²SCAN+rVV10", "starting_structure": "a calculated one from the Alexandria database"}, "ground_state": {"method": "r²SCAN+rVV10", "program": "our DFT code", "energy_above_hull_meV_per_atom": 6, "magnetic_order": "none"}, "notes_on_the_results": {"notes": ["Aligned by the mean electrostatic potential, HSE06's valence-band top lies 0.15 eV below r²SCAN+rVV10's, and its conduction-band bottom 0.19 eV above r²SCAN+rVV10's, whose gap is 0.41 eV with the supercell's settings. Unless it is said below, a deep level stays put while those edges move, so its depth changes by that edge's shift.", "The level (0/−1) is shallow: no deeper state of its hole was found by a search that began in PBEsol, and a hydrogen-like model with a calculated band mass of 0.2 free-electron masses binds it by roughly 0.023 eV.", "At a charge of −1, it has 3 In at 2.52 Å, where Se had 3 In at 2.64 Å.", "These energies put the crystal 6 meV per atom above its competing phases of other formulas, which is within the functional's error, so it is taken as level with them, which narrows the chemical potentials' range or fixes them.", "With the Fermi level at the valence-band top, the formation energy is 1.85 eV at a charge of +1. By these runs that charge is never stable, and in a larger cell the defect may not keep it.", "The remaining notes are on the crystal's structure and ground state.", "In r²SCAN+rVV10, a gap as narrow as this crystal's is often half the real one, or less."]}, "run_times": {"this_property": ["Our DFT code, r²SCAN single point, 2 runs (6 atoms): 4 s (100 k-points) and 13 s (338 k-points) on 4 vCPUs.", "Our DFT code, r²SCAN single point with band energies, 3 runs (6 atoms): from 6 s (98 k-points, bands at 4 k-points) to 8 s (169 k-points, bands at 88 k-points) on 4 vCPUs, summing to 21 s.", "Our DFT code, HSE06 single point (6 atoms, 98 k-points): 21 s on 16 vCPUs (AMD EPYC).", "Our DFT code, r²SCAN DFPT permittivity and Born charges with their ground state (6 atoms, 64 k-points): 5.1 min on 4 vCPUs (AMD EPYC).", "Our DFT code, r²SCAN DFPT Γ-point phonons with their ground state (6 atoms, 64 k-points): 9.5 min on 4 vCPUs (AMD EPYC).", "pydefect, finite-size charge corrections, 8 runs: 2 to 3 s each on 4 vCPUs (Intel Xeon), summing to 17 s.", "Its runs, timed or not, include those on the perfect crystal, and any on an element, but not those behind its hull of competing phases."]}}